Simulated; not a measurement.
{"formula": "TlHoS2", "space_group": "R-3m", "property": "infrared spectrum", "method": {"name": "r²SCAN+rVV10, from the harmonic vibrations at Γ and the Born charges, with the response to a field in r²SCAN", "program": "our DFT code", "known_error": "In our tests of r²SCAN on 200 measured infrared and Raman lines of 41 crystals, half of the frequencies were within 1.6% and nine in ten within 7%, soft ones worst, but no intensity was compared with a measurement; none of those tests used our PAW files with 4f in the core."}, "notes": ["By symmetry, the optical modes are A1g + Eg, seen in Raman spectra alone; and 2A2u + 2Eu, seen in infrared spectra alone.", "Only a few kinds of bond are examined in naming a mode's motion, so it may also stretch others.", "The lines are at their harmonic, transverse frequencies. Stability away from Γ wasn't calculated. Intensities are areas, averaged over directions and for a mole of the formula as it's written. A relative one has the largest as 100, and is null where symmetry forbids the line. Brackets give the direction of the field that is absorbed. Only the main shares of the kinetic energy are given.", "The values leave out spin–orbit coupling.", "The remaining notes are on the crystal's structure and ground state.", "Ho is calculated as trivalent, with its 4f electrons held in the core, so their moment and levels are left out. Its PAW file is pslibrary's, regenerated with an added f projector that was set by agreement with VASP.", "The gap in r²SCAN+rVV10 is typically 20 to 30% too narrow, by our tests.", "With spin–orbit coupling a gap in r²SCAN+rVV10 is usually too narrow, so it needn't be nearer the real one than the gap without.", "The ground state's values with spin–orbit coupling are our DFT code's without it, plus the changes that VASP finds in r²SCAN, since our DFT code can't add it with our PAW files that hold 4f electrons in the core."], "caution": "The crystal's structure or ground state is in some doubt; see the notes after the results.", "structure": {"cell": {"a": 3.963, "c": 22.383}, "sites": [["Tl", "3a", 0, 0, 0], ["Ho", "3b", 0, 0, 0.5], ["S", "6c", 0, 0, 0.233]], "relaxed_in": "r²SCAN+rVV10", "starting_structure": "a calculated one from the Materials Project"}, "values": {"infrared_active_lines": 4, "strongest_line_cm-1": 179, "its_intensity_km_per_mol": 1250, "total_intensity_km_per_mol": 1926, "highest_polar_longitudinal_frequency_cm-1": 293, "lines": [{"frequency_cm-1": 45, "symmetry": "Eu (⊥ c)", "relative_intensity": 2, "raman_active": false, "kinetic_energy": "Tl 53%, Ho 38%"}, {"frequency_cm-1": 74, "symmetry": "A2u (∥ c)", "relative_intensity": 14, "raman_active": false, "kinetic_energy": "Tl 51%, S 25%, Ho 24%"}, {"frequency_cm-1": 179, "symmetry": "Eu (⊥ c)", "relative_intensity": 100, "raman_active": false, "kinetic_energy": "S 76%, Ho 24%", "motion": "stretches Ho–S"}, {"frequency_cm-1": 215, "symmetry": "A2u (∥ c)", "relative_intensity": 38, "raman_active": false, "kinetic_energy": "S 61%, Ho 38%", "motion": "stretches Ho–S"}, {"frequency_cm-1": 222, "symmetry": "Eg", "relative_intensity": null, "raman_active": true, "kinetic_energy": "S 100%", "motion": "stretches Ho–S"}, {"frequency_cm-1": 281, "symmetry": "A1g", "relative_intensity": null, "raman_active": true, "kinetic_energy": "S 100%"}]}, "ground_state": {"method": "r²SCAN+rVV10", "program": "our DFT code", "energy_above_hull_meV_per_atom": 0, "magnetic_order_without_4f_moments": "none"}, "notes_on_the_results": {"notes": ["The Born charges, as means over directions and each element's atoms, are 2.16 for Tl, 3.75 for Ho and −2.96 for S. A line's dipole needn't follow from the mean Born charges, since their principal values run from 1.66 to 3.16 for Tl and from 2.89 to 4.18 for Ho.", "The remaining notes are on the crystal's structure and ground state.", "The ground state's band edges weren't searched for again with spin–orbit coupling, so its gap with that may be too wide."]}, "run_times": {"this_property": ["Our DFT code, r²SCAN+rVV10 finite-difference Γ-point phonons with their ground state (4 atoms, 196 k-points): 44 s on 16 vCPUs (AMD EPYC).", "Our DFT code, r²SCAN DFPT permittivity and Born charges with their ground state (4 atoms, 196 k-points, 256-point k-mesh for the field's response in a reduced basis, 2,160-point k-mesh for the sum of the electric susceptibility): 2.9 min on 4 vCPUs (AMD EPYC).", "Together these used 23 vCPU-minutes."]}}